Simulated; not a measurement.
{"formula": "HfTi2GaC", "space_group": "P4/mmm", "property": "magnetic ground state among collinear orders", "method": {"name": "r²SCAN", "program": "dft", "known_error": "On metals with no moment on V to Ni or in an f shell in our tests, it told rightly whether a magnet has a net moment or is an antiferromagnet in 4 of 7, gave moments to 7 of 18 that have no magnetic order, and made weak magnets' moments several times too large. Its competing phases and elements may have used any of our builds. Put on one zero, their energies agreed within 0.13 meV per atom in nine of ten, but about one magnetic run in fifty ended in another state."}, "notes": ["The moments are spins alone, and a site's is that within a sphere whose radius is about 0.4 of its atom's shortest bond.", "The values with spin–orbit coupling rest on a further run, with no atom moved and the spins started along c. All the others leave it out.", "The polarisation is averaged over about 0.1 eV."], "caution": "Some of these results are doubtful; see the notes after them.", "values": {"magnetic_order": "ferromagnetic", "kind_of_order_is_decided_in_this_method": false, "net_moment_μB_per_formula_unit": 0.9, "magnetisation_T": 0.14, "site_moments_μB": {"Hf": 0.05, "Ti": 0.24, "Ga": -0.03, "C": -0.03}, "spin_polarisation_at_fermi_level_percent": 4, "with_spin_orbit": {"sizes_of_spin_moments_μB": {"Ti": 0.25}, "net_spin_moment_μB_per_formula_unit": 0.93}, "without_it_on_the_same_k_points": {"sizes_of_spin_moments_μB": {"Ti": 0.25}, "net_spin_moment_μB_per_formula_unit": 0.94}, "list_of_orders": [{"order": "parallel spins", "energy_meV_per_magnetic_atom": 0}, {"order": "no moments", "energy_meV_per_magnetic_atom": 8.7}]}, "structure": {"cell": {"a": 4.151, "c": 4.46}, "sites": [["Hf", "1a", 0, 0, 0], ["Ti", "2e", 0, 0.5, 0.5], ["Ga", "1c", 0.5, 0.5, 0], ["C", "1b", 0, 0, 0.5]], "relaxed_in": "r²SCAN", "starting_structure": "a calculated one from the Alexandria database"}, "ground_state": {"method": "r²SCAN", "program": "dft", "energy_above_hull_meV_per_atom": 109}, "notes_on_the_results": {"notes": ["By their coarse meshes of k-points, the list's energies can be several meV off.", "The magnetic order is undecided, since the lowest states are too close to rank with confidence. One of them has no moments, and the values are for another. DFT often gives a metal weak moments that the real one lacks, so this one's may not be real.", "This is the lowest state found from seven collinear starts. The list's distances and energies, per Ti, are from rougher runs with fewer k-points, on the structure relaxed from parallel spins. With the two compared states relaxed and with the full k-points, the best other state lies 3.7 meV per Ti higher."]}}